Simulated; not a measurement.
{"formula": "SiTe2", "space_group": "P2_1/c", "property": "spin–orbit splittings at the band edges", "method": {"name": "r²SCAN with spin–orbit coupling", "program": "dft", "known_error": "In our tests on 11 semiconductors with no atom heavier than tellurium, r²SCAN's split-off energies were typically 5% under the measured ones (in Carrier and Wei, arXiv:cond-mat/0403409), while its gaps are usually too narrow, and its spin splittings have had only one test against measurement (Sakano et al., arXiv:1205.3005)."}, "notes": ["The bands, and so the gap, were made self-consistent with spin–orbit coupling, with no atom moved.", "The crystal has an inversion, which with time reversal keeps every level twofold, so no band's spins are split.", "Coordinates of k are in the reciprocal axes of the conventional cell.", "The remaining notes are on the crystal's structure and ground state.", "Without spin–orbit coupling, a narrow gap in r²SCAN+rVV10 of a compound of Sb, Te, Hg or Tl can be too wide as well as too narrow.", "With spin–orbit coupling a gap in r²SCAN+rVV10 is usually too narrow, so it needn't be nearer the real one than the gap without."], "caution": "The crystal's structure or ground state is in some doubt; see the notes after the results.", "values": {"r²SCAN_gap_without_the_coupling_eV": 1.04, "r²SCAN_gap_with_the_coupling_eV": 0.89, "valence_top_at": "Γ", "conduction_bottom_at": "zone-boundary point k = (0.5, 0.5, −0.5)", "valence_spin_splitting_meV": 0, "valence_spin_splitting_coefficient_α_eV_Å": 0, "conduction_spin_splitting_meV": 0, "conduction_spin_splitting_coefficient_α_eV_Å": 0}, "structure": {"cell": {"a": 6.59, "b": 18.737, "c": 6.62, "beta": 95.35}, "sites": [["Si", "4e", 0.1208, 0.0651, 0.1188], ["Si", "4e", 0.3571, 0.1964, 0.3582], ["Te", "4e", 0.0121, 0.0499, 0.7449], ["Te", "4e", 0.017, 0.6816, 0.2551], ["Te", "4e", 0.4818, 0.1867, 0.7288], ["Te", "4e", 0.4954, 0.0794, 0.2362]], "relaxed_in": "r²SCAN+rVV10", "starting_structure": "a guess, made by putting other elements into another crystal's structure, and relaxing or resizing it with learned potentials"}, "ground_state": {"method": "r²SCAN+rVV10", "program": "dft", "energy_above_hull_meV_per_atom": 9, "magnetic_order": "none"}, "notes_on_the_results": {"notes": ["Without the coupling, neither edge is a threefold level that lies clear of the other bands, so no split-off energy is given.", "The remaining notes are on the crystal's structure and ground state.", "The crystal lies 9 meV per atom above another structure of this formula, one built by analogy with a form of SiS₂, in space group P2_1/c too, whose strongest bonds, judged by their lengths, form a three-dimensional network.", "The ground state's band edges weren't searched for again with spin–orbit coupling, so its gap with that may be too wide."]}, "run_times": {"this_property": ["r²SCAN single point (24 atoms, 12 k-points): 16 s on 4 vCPUs (AMD EPYC).", "r²SCAN single point (24 atoms, 60 k-points): 19 s on 16 vCPUs (AMD EPYC).", "r²SCAN single point with band energies, 3 runs (24 atoms, 12 k-points): from 18 s (bands at 25 k-points) to 22 s (bands at 47 k-points) on 16 vCPUs (AMD EPYC), summing to 60 s.", "r²SCAN+SOC single point with band energies (24 atoms, 12 k-points, with a search for the band edges over many further k-points): 38 s on 16 vCPUs (AMD EPYC).", "Together these used 32 vCPU-minutes."]}}